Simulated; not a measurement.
{"formula": "TlMnCl3", "space_group": "Pm-3m", "property": "relaxed structure and ground state", "method": {"name": "PBE0", "program": "dft", "in_general": "The crystal is relaxed with density functional theory in a plane-wave PAW code, using PBE0, a hybrid functional with a quarter of exact exchange, with spin. DFT starts from a learned potential's guess (PET-MAD or PET-OMat) where that lies near the starting structure, and from the starting structure too where the guess goes far. A few collinear magnetic orders are tried wherever a moment survives, and the relaxation keeps the starting symmetry unless such an order lowers it. All this is at 0 K, for perfectly ordered crystals, without zero-point energy, spin–orbit coupling, a Hubbard U or long-range dispersion forces. Here r²SCAN relaxes each crystal first and searches its magnetic orders. PBE0 then relaxes it again on a coarser k-mesh, and its energy is corrected to the usual mesh by the change that r²SCAN shows between the two. In HSE06, where we tested it, that leaves an error of about 2 meV per atom in an insulator, and up to 20 in a metal. Where both functionals give a crystal no moments and a gap of over 0.15 eV, and r²SCAN shows that the coarser mesh displaces its structure, that is corrected in the same way.", "caveats": ["Spin–orbit coupling, which is left out, may narrow this gap. In our tests on 202 insulators with thallium, pooled over methods from PBE and r²SCAN to hybrids and G₀W₀, it took 0.15 eV off the gap in the median, and up to 1.0."]}, "values": {"volume_Å3_per_atom": 25.73, "density_g_per_cm3": 4.72, "formation_energy_eV_per_atom": -1.424, "band_gap_eV": 5.73, "least_direct_gap_eV": 5.91, "magnetic_order": "antiferromagnetic", "net_spin_moment_μB_per_formula_unit": 0.0, "largest_atomic_spin_moment_μB": 4.47}, "structure": {"cell": {"a": 5.048}, "sites": [["Tl", "1a", 0, 0, 0], ["Mn", "1b", 0.5, 0.5, 0.5], ["Cl", "3c", 0, 0.5, 0.5]], "relaxed_in": "PBE0", "starting_structure": "a calculated one from the Materials Project", "before_relaxation": {"space_group": "Pm-3m", "cell": {"a": 5.069}, "sites": [["Tl", "1a", 0, 0, 0], ["Mn", "1b", 0.5, 0.5, 0.5], ["Cl", "3c", 0, 0.5, 0.5]]}}, "notes_on_the_results": {"notes": ["Relaxed TlMnCl₃: space group Pm-3m, 5 atoms in the primitive cell, 25.73 Å³ per atom, 4.72 g/cm³", "Neighbours: Tl has 12 Cl at 3.57 Å [TlCl₁₂ cuboctahedron]. Mn has 6 Cl at 2.52 Å [MnCl₆ octahedron]. Cl has 2 Mn at 2.52 Å (180° apart) and 4 Tl at 3.57 Å.", "Formation energy: −1.424 eV per atom, from hcp Tl (space group P6_3/mmc), antiferromagnetic δ-Mn (space group Im-3m, not its usual form) and Cl₂ molecules.", "Magnetism: antiferromagnetic, with no net moment. Spins are opposed in all of the Mn–Mn pairs at 5.05 Å and in none at 7.14 Å. The spins form alternating (111) layers, 2.9 Å apart. The pairs that Cl bridges at over 140° are Mn–Cl–Mn at 5.05 Å (180°), all opposed. The moments within atomic spheres, whose radii are about 0.4 of each atom's shortest bond and so grow with it, are Mn ±4.47 μB. r²SCAN searched the magnetic orders from four collinear starts, and its best with opposed spins was then relaxed in PBE0, as were parallel spins. In PBE0 it lies 44 meV per Mn below them. In r²SCAN itself, the best order with opposed spins lies 74 meV per Mn below parallel spins.", "r²SCAN had relaxed the crystal to 25.05 Å³ per atom.", "Band gap (PBE0): 5.73 eV, indirect. The least direct gap is 5.91 eV. That is in the zone of the magnetic cell, which is twice as large as the crystal's primitive cell and folds its bands. Spin–orbit coupling, which is left out, may narrow this gap. In our tests on 202 insulators with thallium, pooled over methods from PBE and r²SCAN to hybrids and G₀W₀, it took 0.15 eV off the gap in the median, and up to 1.0. On this structure r²SCAN's gap is 3.75 eV, and direct."]}, "run_times": {"this_calculation": ["The learned potential PET-OMat, first guess at the structure, which DFT may not use (5 atoms): 7 s on 4 vCPUs (AMD EPYC).", "r²SCAN single point, 10 runs (spin-polarised): from 3 s (5 atoms, 5×5×5 k-mesh) to 8 s (10 atoms, 6×6×6 k-mesh) on 4 vCPUs (AMD EPYC), summing to 48 s.", "r²SCAN relaxation, 3 runs (spin-polarised): from 5 s (5 atoms, 500 k-points, 2 steps) to 8 s (10 atoms, 4×4×4 k-mesh, 4 steps) on 4 vCPUs (AMD EPYC), summing to 19 s.", "r²SCAN relaxation (10 atoms, 6×6×6 k-mesh, spin-polarised, 2 steps): 4 s on 16 vCPUs (AMD EPYC).", "PBE0 single point, 2 runs (spin-polarised): 6 s (5 atoms, 32 k-points) and 10 s (10 atoms, 16 k-points) on 16 vCPUs.", "PBEsol+U single point, 2 runs (spin-polarised): 3 s (5 atoms, 3×3×3 k-mesh) and 4 s (10 atoms, 2×2×2 k-mesh) on 4 vCPUs (AMD EPYC).", "PBE0 single point, 2 runs (spin-polarised): 11 s (5 atoms, 32 k-points) and 59 s (10 atoms, 16 k-points) on 16 vCPUs (AMD EPYC).", "PBE0 relaxation, 2 runs (spin-polarised, 4 steps): 26 s (10 atoms, 16 k-points) and 26 s (5 atoms, 32 k-points) on 16 vCPUs (Intel Xeon).", "r²SCAN single point with band energies, 2 runs (10 atoms, 6×6×6 k-mesh, spin-polarised): 8 s (bands at 3 k-points) and 11 s (bands at 20 k-points) on 4 vCPUs (AMD EPYC).", "PBE0 single point with band energies (10 atoms, 3×3×3 k-mesh, bands at 2 k-points, spin-polarised): 19 s on 16 vCPUs (AMD EPYC).", "Together these used 50 vCPU-minutes."]}}